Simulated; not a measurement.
{"material": "amorphous Ta₅₈Y₃₁Hf₁₁ oxide", "family": "amorphous high-κ oxides", "design": {"base": "Ta", "second": "Hf", "second_percent": 11, "third": "Y", "third_percent": 31, "fourth": null, "fourth_percent": 0, "nitrogen": 0}, "nominal_atomic_percent": {"Hf": 3.51, "O": 68.1, "Ta": 18.5, "Y": 9.89}, "method": "One cell of this glass, which learned potentials quenched from the melt and DFT then relaxed. One cell's values scatter about the glass's. Springs kept the hot anions from pairing. So fast a quench leaves more disorder than a real glass has, and the composition may really crystallise or unmix. VASP then calculated the cells in r²SCAN+rVV10 at one k-point, without spin. A cell counts as relaxed if no force is over 0.15 eV/Å. A learned potential proposes how the ions follow a strain or a field, and directions in which it slides are pinned. That can leave one cell's modulus a fifth too high. The moduli are Voigt's averages, an upper bound. Neighbours are counted within 1.32 times the cation's usual distance to its three nearest anions, and their means are over the cations. The mean bond length averages each kind of bond's median. The formation energy is from the elements' crystals and molecules, whose runs had their own cutoff and k-meshes, with no correction. The electrons' responses are plain r²SCAN's. The spectrum is of independent electrons on a finer mesh, with the empty bands raised by HSE06's shift. Tauc's line is fitted where α is 30,000 to 200,000 per cm, and no gap is given where it ends well below the cells' lowest transitions. The index is at 633 nm, from ε∞ in a finite field, with that spectrum's dispersion.", "check_against_measurements": {"summary": "Against measurements on dense films and bulk glasses of oxides and oxynitrides, this method's mean error, and its root-mean-square error in a change, were: density 1% low and 5% (45 cases); Young's modulus 18% low and 21% (29 cases); index 1% high and 3% (34 cases); dielectric constant κ 3% low and 37% (76 cases); Tauc gap 13% low and 23% (31 cases, and 1 with no value). Over amorphous materials of all sorts, they were 1% high and 2% for 50 bond lengths, and 1% high and 13% for 53 coordination numbers. No formation energy or thermal conductivity was compared.", "properties": {"density": {"bar": "met", "least_change_taken_as_resolved": "12%"}, "Young's modulus": {"bar": "missed, with an error in a change of 21% (23% among films), against a bar of 11% and 64% for predicting no change", "least_change_taken_as_resolved": "26%"}, "refractive index": {"bar": "missed, with an error in a change of 4.1% among films, against a bar of 3.5% and 19% for predicting no change", "least_change_taken_as_resolved": "7%"}, "dielectric constant κ": {"bar": "missed, with an error in a change of 37% (45% among films), against a bar of 15% and 90% for predicting no change", "least_change_taken_as_resolved": "57%"}, "Tauc gap": {"bar": "missed, with an error in a change of 23%, against a bar of 9% and 39% for predicting no change", "least_change_taken_as_resolved": "26%"}, "mean bond length": {"bar": "missed, with an error in a change of 2.7% among films, against a bar of 2% and 22% for predicting no change", "least_change_taken_as_resolved": "4%"}, "mean coordination number": {"bar": "missed, with an error in a change of 13% (15% among films), against a bar of 10% and 69% for predicting no change", "least_change_taken_as_resolved": "17%"}}}, "atoms_in_the_cell": {"Hf": 4, "O": 68, "Ta": 18, "Y": 10}, "density_g_per_cm3": 7.508, "youngs_modulus_gpa": 108.667, "mean_coordination": 6.312, "mean_bond_length_angstrom": 2.117, "formation_energy_ev_per_atom": -3.388, "static_dielectric_constant": 18.052, "refractive_index": 2.077, "tauc_gap_ev": 4.785, "bulk_modulus_gpa": 102.721, "shear_modulus_gpa": 41.047, "electronic_dielectric_constant": 4.16, "hse06_gap_between_levels_at_gamma_ev": 4.331, "failures": [], "structure_from_the_learned_potential": {"cubic_cell_side_angstrom": 10.996, "positions_angstrom": {"Hf": [[6.863, 6.958, 6.745], [4.465, 1.983, 9.452], [7.178, 10.741, 5.765], [10.014, 3.281, 6.758]], "O": [[10.281, 8.697, 5.359], [3.934, 8.319, 9.929], [1.624, 10.355, 5.323], [7.009, 7.992, 8.622], [5.572, 10.867, 4.405], [10.115, 9.457, 7.745], [0.9, 0.393, 7.41], [10.383, 7.257, 9.317], [1.395, 5.946, 8.612], [3.312, 1.567, 5.306], [8.344, 7.923, 10.793], [2.028, 7.871, 6.723], [7.229, 0.387, 1.347], [8.206, 8.466, 2.281], [10.581, 5.169, 5.608], [0.733, 0.88, 10.294], [8.392, 3.776, 5.587], [1.183, 3.921, 3.177], [2.974, 7.606, 1.897], [2.293, 6.097, 4.51], [9.309, 5.238, 10.778], [10.452, 10.878, 4.051], [5.367, 2.46, 0.452], [6.827, 4.852, 0.052], [9.119, 0.545, 6.242], [4.32, 6.12, 10.922], [9.805, 4.696, 8.361], [4.508, 9.699, 1.916], [8.076, 2.913, 7.867], [3.758, 8.672, 4.568], [10.063, 1.732, 1.643], [6.131, 5.006, 5.802], [1.334, 1.091, 2.517], [4.365, 3.579, 4.563], [3.319, 5.341, 6.7], [0.489, 8.392, 3.082], [9.4, 3.489, 3.203], [7.119, 10.558, 7.717], [5.325, 2.818, 7.861], [3.921, 3.928, 9.868], [4.516, 4.672, 2.172], [4.052, 10.337, 7.206], [8.839, 7.207, 7.319], [5.927, 7.289, 1.709], [4.34, 1.131, 2.43], [9.844, 10.117, 1.514], [8.846, 10.177, 10.034], [6.101, 9.5, 0.097], [8.051, 9.88, 4.19], [9.863, 6.15, 2.85], [6.433, 1.794, 5.705], [6.35, 2.717, 3.238], [5.086, 6.586, 4.281], [8.035, 6.587, 4.995], [7.332, 5.045, 3.011], [6.933, 5.114, 8.226], [1.045, 5.954, 0.481], [1.059, 3.339, 7.27], [0.806, 3.593, 10.0], [3.706, 0.478, 10.726], [2.836, 1.585, 8.278], [6.535, 8.737, 5.874], [4.792, 7.317, 7.239], [0.064, 2.349, 5.144], [10.178, 1.929, 8.344], [1.58, 9.905, 1.1], [8.158, 2.697, 10.413], [5.985, 0.668, 9.759]], "Ta": [[0.981, 2.123, 8.82], [5.009, 1.676, 4.081], [9.08, 5.227, 4.325], [8.031, 9.629, 0.707], [4.405, 7.959, 0.773], [10.66, 10.458, 6.137], [2.689, 0.334, 6.578], [3.396, 7.153, 5.72], [0.064, 2.46, 3.262], [5.574, 4.882, 3.778], [9.781, 9.24, 3.486], [5.175, 0.279, 0.812], [0.196, 5.449, 9.977], [8.194, 4.333, 9.446], [5.018, 4.401, 0.387], [6.632, 3.427, 6.697], [0.401, 0.273, 1.025], [8.914, 8.364, 8.875]], "Y": [[8.181, 0.948, 8.937], [3.55, 6.186, 8.771], [1.196, 6.326, 2.611], [8.069, 6.404, 1.361], [2.255, 4.005, 5.411], [7.983, 2.515, 1.687], [5.405, 9.464, 8.705], [5.9, 8.656, 3.71], [2.398, 9.666, 3.119], [0.041, 6.979, 6.998]]}}, "structure_relaxed_by_dft": {"cubic_cell_side_angstrom": 10.957, "positions_angstrom": {"Hf": [[6.746, 6.858, 6.76], [4.574, 1.898, 9.292], [7.167, 10.564, 5.885], [9.965, 3.365, 6.717]], "O": [[10.284, 8.615, 5.33], [3.942, 8.243, 9.91], [1.609, 10.31, 5.318], [6.832, 7.713, 8.708], [5.634, 10.762, 4.397], [10.211, 9.347, 7.704], [0.88, 0.455, 7.375], [10.212, 7.265, 9.269], [1.372, 6.027, 8.578], [3.335, 1.494, 5.316], [8.254, 7.994, 10.743], [2.005, 7.927, 6.695], [7.18, 0.447, 1.411], [8.146, 8.506, 2.301], [10.456, 5.255, 5.596], [0.805, 0.994, 10.283], [8.335, 3.797, 5.524], [1.222, 3.929, 3.123], [2.941, 7.54, 1.911], [2.214, 6.099, 4.512], [9.224, 5.195, 10.782], [10.339, 10.839, 4.113], [5.422, 2.308, 0.363], [6.768, 4.738, 0.05], [9.048, 0.515, 6.374], [4.287, 6.03, 10.917], [9.728, 4.729, 8.341], [4.539, 9.606, 1.942], [8.024, 2.904, 7.817], [3.757, 8.655, 4.548], [10.019, 1.758, 1.619], [6.113, 5.002, 5.747], [1.293, 1.072, 2.546], [4.392, 3.513, 4.615], [3.265, 5.327, 6.659], [0.539, 8.439, 3.069], [9.4, 3.603, 3.138], [7.608, 9.93, 7.856], [5.039, 3.036, 7.67], [3.873, 3.809, 9.851], [4.457, 4.51, 2.177], [4.087, 10.256, 7.193], [8.703, 7.237, 7.242], [5.917, 7.259, 1.668], [4.241, 1.076, 2.52], [9.86, 10.082, 1.597], [8.998, 10.258, 10.118], [6.163, 9.639, 0.04], [8.024, 9.76, 4.343], [9.77, 6.271, 2.863], [6.405, 1.674, 5.818], [6.355, 2.645, 3.269], [4.988, 6.524, 4.216], [7.857, 6.66, 4.885], [7.28, 5.0, 2.938], [6.85, 5.03, 8.176], [0.945, 6.062, 0.49], [1.077, 3.412, 7.216], [0.811, 3.704, 9.946], [4.054, 0.255, 10.49], [2.846, 1.547, 8.262], [6.366, 8.687, 5.971], [4.713, 7.244, 7.212], [0.024, 2.407, 5.11], [10.189, 2.048, 8.303], [1.671, 9.935, 1.064], [8.174, 2.615, 10.327], [6.133, 0.791, 8.874]], "Ta": [[1.026, 2.23, 8.792], [5.05, 1.607, 4.173], [8.977, 5.285, 4.316], [8.062, 9.685, 0.716], [4.35, 7.886, 0.785], [10.642, 10.409, 6.144], [2.693, 0.29, 6.6], [3.333, 7.153, 5.698], [0.053, 2.504, 3.228], [5.536, 4.829, 3.761], [9.759, 9.168, 3.508], [5.193, 0.279, 0.991], [0.124, 5.563, 9.92], [8.141, 4.277, 9.426], [4.946, 4.302, 0.38], [6.541, 3.42, 6.701], [0.412, 0.278, 1.009], [8.676, 8.41, 8.779]], "Y": [[8.351, 0.882, 8.756], [3.527, 6.094, 8.731], [1.138, 6.335, 2.616], [8.013, 6.426, 1.322], [2.244, 3.995, 5.374], [7.967, 2.623, 1.649], [5.401, 9.422, 8.731], [5.948, 8.563, 3.739], [2.419, 9.695, 3.138], [10.953, 7.093, 7.034]]}}, "run_times": ["melt and quench on the learned potential PET-MAD-S 1.6 (with VASP's single points, to correct its pressure), 6 runs (97 to 101 atoms): 4,431 to 4,892 s each on 4 vCPUs (Intel Xeon).", "r²SCAN+rVV10 relaxation in VASP, 6 runs (97 to 101 atoms): 411 to 1,530 s each on 16 vCPUs (AMD EPYC, Intel Xeon).", "r²SCAN response to a field in VASP, 4 runs (97 to 101 atoms): 1,668 to 2,506 s each on 16 vCPUs (AMD EPYC).", "r²SCAN+rVV10 force constants in VASP, 4 runs (97 to 101 atoms): 524 to 927 s each on 16 vCPUs (AMD EPYC).", "r²SCAN+rVV10 elastic constants in VASP, 6 runs (97 to 101 atoms): 835 to 3,334 s each on 16 vCPUs (AMD EPYC, Intel Xeon).", "HSE06 levels in VASP, 4 runs (97 to 101 atoms): 295 to 432 s each on 16 vCPUs (AMD EPYC).", "r²SCAN optical spectrum in VASP, 4 runs (97 to 101 atoms): 516 to 1,090 s each on 16 vCPUs (AMD EPYC, Intel Xeon)."]}